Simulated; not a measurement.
{"formula": "YSF", "space_group": "P4/nmm", "property": "point defect", "of": {"defect": "interstitial H"}, "method": {"name": "DD-RSH-CAM supercell at one k-point, with the atoms held where r²SCAN left them after a search in PBEsol, and corrected for its size", "program": "VASP 6.6.1, with our DFT code for the band gap and the permittivities, and pydefect 0.10.1 for the correction", "known_error": "Hydrogen's levels were 0.13 eV from measured ones on average in eight semiconductors."}, "notes": ["Charges from +1 to −1 were calculated, in a supercell of 48 atoms whose images lie 10.2 Å apart. There, at one mean-value k-point, away from Γ, VASP relaxed eleven defect structures with PBEsol, and then, with r²SCAN, the best at each charge that the defect held. A relaxation stops, often at its first step in the second functional, once it is predicted to gain under 4 meV more in the first or 8 meV in the second, and that gain is counted. One that runs out of steps may have up to 50 meV left. The size correction (after Kumagai and Oba) uses a static permittivity of 14.4 to 16.1 by axis.", "VASP then ran DD-RSH-CAM on four of the defect's structures and on the perfect cell, with the atoms held. Those are the states that were stable in r²SCAN or might become so, and the hybrid hasn't tested any other charge. The valence-band top is the perfect cell's highest level, moved by r²SCAN's step from its k-point to the true top, and the gap of 2.8 eV is DD-RSH-CAM's by our DFT code. DD-RSH-CAM's share of exact exchange falls from 100% at short range to 19% at long range, which is the inverse of the crystal's electronic permittivity, and is half way between at 0.3 Å.", "Only its likeliest places were calculated, so a lower one may have been missed. Only the nearest neighbours are listed, so longer bonds may be left out.", "A shallow level's depth isn't the hybrid's own, since the model takes its mass and permittivity from the study in r²SCAN. In our tests on seven alkali halides, DD-RSH-CAM's gap was within 0.45 eV of the measured one in five, and 0.8 and 1.3 eV too wide in the two fluorides. So this gap may be too wide, and levels may lie nearer one edge or both than is given.", "The remaining notes are on the crystal's structure and ground state.", "The gap in r²SCAN is typically 20 to 30% too narrow, by our tests."], "caution": "Some of these results are doubtful; see the notes after them.", "values": {"host_band_gap_eV": 2.77, "stable_charges": [1, 0], "transition_levels": [{"charges": "+1/0", "above_valence_band_eV": 2.75, "below_conduction_band_eV": 0.02, "kind": "shallow donor"}]}, "structure": {"origin_choice": 2, "cell": {"a": 3.777, "c": 6.822}, "sites": [["Y", "2c", 0.25, 0.25, 0.227], ["S", "2c", 0.25, 0.25, 0.6457], ["F", "2a", 0.75, 0.25, 0]], "relaxed_in": "r²SCAN", "starting_structure": "a calculated one from the Materials Project"}, "ground_state": {"method": "r²SCAN", "program": "our DFT code", "energy_above_hull_meV_per_atom": 0, "magnetic_order": "none"}, "notes_on_the_results": {"notes": ["As the Fermi level rises through the gap, the defect's charge goes from +1 to 0. (+1/0) is shallow: no deeper state of its electron was found, and a hydrogen-like model with a calculated band mass of 0.41 free-electron masses binds it by roughly 0.023 eV. No negative state was found to be stable in the gap (though the crossing (+1/−1) lies only 0.08 eV inside the conduction band).", "Counting from the valence-band top, the study from r²SCAN's energies, in HSE06's gap of 2.3 eV, has (+1/0) shallow, about 0.023 eV from the conduction-band bottom by a hydrogen-like model.", "At a charge of +1, it has 2 S at 1.53 to 1.63 Å.", "These further numbers aren't settled. Another state at a charge of 0 isn't counted, since some of the charge is in a band. If it is counted, then by DD-RSH-CAM's own states, at +1, 0 and −1, (+1/0) lies 0.45 eV inside the conduction band. The energy of so spread an electron depends on the cell. At its one k-point, the perfect crystal's lowest empty level lies 0.95 eV above the conduction-band bottom, and the electron gains up to 0.37 eV by exchange with itself.", "The remaining notes are on the crystal's structure and ground state.", "Only estimates put some other structures of this formula higher, so one may still be lower. They rest partly on a stored DFT result in our DFT code's r²SCAN, and partly on a structure that a learned potential relaxed, and DFT didn't."]}, "run_times": {"this_property": ["Our DFT code, r²SCAN DFPT permittivity and Born charges with their ground state (6 atoms, 150 k-points, further k-points of its own for the field's response): 16 s on 4 vCPUs (AMD EPYC).", "Our DFT code, RPA@r²SCAN dielectric matrix at one q-point with its ground state (6 atoms, 4 k-points, 873 empty bands, 150 eV screening cutoff): 11 s on 4 vCPUs (AMD EPYC).", "Our DFT code, DD-RSH-CAM single point (6 atoms, 108 k-points): 12 s on 16 vCPUs (AMD EPYC).", "Our DFT code, r²SCAN single point (6 atoms, 100 k-points): 4 s on 4 vCPUs (AMD EPYC).", "Our DFT code, HSE06 single point (6 atoms, 108 k-points): 10 s on 16 vCPUs (AMD EPYC).", "Our DFT code, r²SCAN single point with band energies (6 atoms, 216 k-points, bands at 4 k-points): 6 s on 4 vCPUs (AMD EPYC).", "Our DFT code, r²SCAN DFPT Γ-point phonons, permittivity and Born charges with their ground state (6 atoms, 150 k-points, further k-points of its own for the field's response): 30 s on 4 vCPUs (AMD EPYC).", "pydefect, finite-size charge corrections, 13 runs: 2 to 3 s each on 4 vCPUs (AMD EPYC), summing to 28 s.", "Its runs, timed or not, include those on the perfect crystal, and the semilocal search for the defect's structures."]}}